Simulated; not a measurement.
{"step": "CH2CC(O)CHCCC* + O* → CHCC(O)CHCCC* + OH*", "face": "Ir(211)", "about": "Part of a network of reactions for the thermal atomic layer deposition of Ir on itself. The slab was cut from the crystal at rev-vdW-DF2's lattice (a = 3.859 Å), and is 8.5 Å thick, with its lowest 50% of atoms held. It has (111) terraces three atoms wide, between (100) steps. In rev-vdW-DF2's tests of this slab with Cl, CO and an adatom, a finer k-mesh than the energies' moved an energy of adsorption by up to 0.008 eV (0.4%), a wider cell (where the site was the same) by 0.009 eV (0.5%), and more held layers by 0.02 eV (1.2%), where the percentages are of those energies' mean size.", "method": "Plane-wave PAW DFT in our DFT code. rev-vdW-DF2 made the structures and vibrations, from starts that learned potentials proposed, and r²SCAN+rVV10, optB88-vdW and RPBE are single points on those structures. optB88-vdW is close kin to rev-vdW-DF2, so their agreement shows little, and RPBE has no dispersion, so it binds large fragments too weakly. A star marks what is adsorbed. Each fragment is alone in its cell on a clean face, where a film that grows is crowded and rough. Energies are electronic, with no zero-point energy unless they say so. The slab is Ir72, with its lowest 36 atoms held, in a cell of 1.09 nm² by 25 Å, with a dipole correction. Its k-mesh is 2×2 shifted for structures and 3×3 shifted for energies, which are extrapolated from a Gaussian smearing of 0.2 eV. Each energy had a search for lower electronic states. rev-vdW-DF2's also tested for a magnet, and the other methods have spin only where it found one. Wavenumbers are with the slab held still, so by the reduced mass the stretch of a bond to one of its atoms is too low, by up to about half where that atom is much the lighter. Reactants and products are each at their lowest found, and apart, from runs that aren't among those timed here. Atoms count as bonded within 1.22 times the sum of their covalent radii plus 0.1 Å, and hollows of different stacking aren't told apart.", "search": "The learned potential PET-MAD began 18 scans and 40 guesses with the bonds half made, and refined the lowest, which it also tried at 24 other places. Another learned potential climbed from 32 copies of the lowest tops. DFT tried 2 of the lowest paths, and a lower one may exist. Moves between sites and conformers are taken to be faster than the step. One calculator jumped between all these structures, which is the likely cause of any warning on its trajectory's energy.", "known_errors": ["Against 15 barriers of small molecules on Ru, Rh, Ir and NiAl, derived from measurements (three are those of functionals that match molecular beams, one of them RPBE), the mean absolute error was 0.41 eV (46% of the mean size) in rev-vdW-DF2, 0.50 (55%) in r²SCAN+rVV10, 0.35 (39%) in optB88-vdW and 0.16 (18%) in RPBE. On average rev-vdW-DF2 put the 7 from the gas 0.56 eV (77%) too low, the 5 splittings on the surface 0.29 eV (31%) too low and the 3 recombinations 0.28 eV (22%) too high. In rev-vdW-DF2, 29 differences between them of over 0.2 eV (0.87 on average) were 58% off, and 86% had the right sign. So rev-vdW-DF2 missed our pass mark (0.2 eV and 25%, with differences under 50% off and 85% right in sign). RPBE met it. Trends between faces are barely tested. No measured case had a halogen, a precursor or a large ligand, or was on Mo or a silicide.", "A random 162 steps were searched again on PET-MAD alone, about three times as hard and from another seed. In rev-vdW-DF2 its top was over 0.1 eV lower (about 14% of a typical barrier) in 24, and that much higher in 11. Only 10 of the lower ones were converged saddles that lead to the products, and those were at most 0.5 eV lower.", "As a test of the program alone, VASP made r²SCAN+rVV10 single points on the same structures for 1099 steps of smaller fragments without spin. Its barriers differed from our DFT code's by a mean 0.004 eV (0.6% of their mean size), and by at most 0.03."], "outcome": "The top is a saddle that was converged on DFT's forces, with a negative curvature along its mode. DFT relaxations from its two sides gave the structures before and after it. Those could stop at 0.05 eV/Å, so either may be a shelf and no true minimum.", "top_above_the_reactants_eV": {"rev-vdW-DF2": 2.17, "r²SCAN+rVV10": 2.18, "optB88-vdW": 2.38, "RPBE": 2.7, "range": "0.53 eV, 22% of their mean size (0.21 eV without RPBE)"}, "reaction_energy_eV": {"rev-vdW-DF2": 0.07, "r²SCAN+rVV10": 0.04, "optB88-vdW": 0.09, "RPBE": -0.13, "range": "0.22 eV, of values near zero (0.05 eV without RPBE)", "signs": "differ, but only by RPBE's"}, "rates": {"about": "By transition-state theory, at kT/h over the highest in free energy of the top and the two sides, with no tunnelling, diffusion or count of equivalent paths. Where two fragments meet, a constant is per site, and is to be multiplied by both coverages. The adsorbate's atoms vibrate harmonically on a rigid slab, with imaginary modes and those under 50 cm⁻¹ raised to that, which understates the entropy of what is loosely bound.", "°C": [200, 300, 400], "forward": {"rev-vdW-DF2_zero_point_change_to_the_top_eV": -0.17, "rev-vdW-DF2_prefactor_over_the_top_at_300_°C_per_s": "1.9e+12", "log10_rate_constant_per_s": {"rev-vdW-DF2": [-9.1, -5.3, -2.7], "r²SCAN+rVV10": [-9.1, -5.4, -2.7], "optB88-vdW": [-11.2, -7.1, -4.2], "RPBE": [-14.6, -9.9, -6.6], "range": [5.5, 4.6, 3.9], "range_without_RPBE": [2.1, 1.8, 1.5]}}, "backward": {"rev-vdW-DF2_zero_point_change_to_the_top_eV": -0.18, "rev-vdW-DF2_prefactor_over_the_top_at_300_°C_per_s": "1.5e+12", "log10_rate_constant_per_s": {"rev-vdW-DF2": [-8.4, -4.8, -2.2], "r²SCAN+rVV10": [-8.7, -5.0, -2.5], "optB88-vdW": [-10.3, -6.3, -3.6], "RPBE": [-16.0, -11.1, -7.6], "range": [7.6, 6.3, 5.4], "range_without_RPBE": [1.9, 1.5, 1.4]}}}, "in_rev-vdW-DF2": {"apart": {"CH2CC(O)CHCCC*": "C to 2 Ir (×4); C to 1 Ir (×2)", "O*": "O to 2 Ir", "CHCC(O)CHCCC*": "C to 3 Ir; C to 2 Ir (×3); C to 1 Ir", "OH*": "O to 2 Ir"}, "along_the_path": {"before": {"eV_against_the_top_on_the_structures_mesh": -0.49, "parting_C9–H10_Å": 1.11, "forming_H10–O12_Å": 1.96, "bonded": "C to 3 Ir; C to 2 Ir (×4); C to 1 Ir; O to 3 Ir"}, "top": {"eV_against_the_top_on_the_structures_mesh": 0.0, "parting_C9–H10_Å": 1.37, "forming_H10–O12_Å": 1.25, "bonded": "C to 3 Ir; C to 2 Ir (×4); C to 1 Ir; O to 3 Ir"}, "after": {"eV_against_the_top_on_the_structures_mesh": -0.32, "parting_C9–H10_Å": 1.93, "forming_H10–O12_Å": 0.99, "bonded": "C to 3 Ir; C to 2 Ir (×4); C to 1 Ir; O to 2 Ir"}}, "at_the_top": {"bonds_to_the_slab_Å": {"C1–Ir(s)": [2.03, 2.04, 2.13], "C2–Ir(s)": [2.1, 2.2], "C3–Ir(s)": [2.05, 2.13], "C4–Ir(s)": [2.2], "C8–Ir(s)": [2.04, 2.09], "C9–Ir(s)": [2.15, 2.31], "O12–Ir(s)": [2.06, 2.14, 2.3]}, "own_bonds_Å": {"C1–C2": 1.44, "C2–C3": 1.48, "C3–C4": 1.43, "C4–C6": 1.52, "C6–O7": 1.22, "C6–C8": 1.51, "C8–C9": 1.47, "C9–H10": 1.37, "H10–O12": 1.25}, "bader_charge_e": -1.74, "bader_charges_e": {"C1": -0.36, "C2": -0.17, "C3": -0.19, "C4": -0.09, "C6": 1.01, "O7": -1.06, "C8": -0.24, "C9": -0.36, "O12": -0.84}, "work_function_eV": {"clean": 5.53, "with_it": 5.56}, "d_band_centre_of_the_bonded_atoms_when_clean_eV": -2.13, "largest_move_of_a_slab_atom_Å": 0.18, "wavenumbers_cm-1": "1293i 61 170 242 278 290 297 344 380 404 416 431 454 482 494 544 561 588 632 658 726 771 831 878 940 965 1028 1079 1099 1151 1202 1214 1328 1650 2984 3018", "structure_Å": "C1 0.00 0.00 0.34; C2 -0.41 -1.36 0.60; C3 0.67 -2.38 0.59; C4 1.11 -3.26 1.62; H5 0.61 -3.18 2.59; C6 2.55 -3.72 1.81; O7 3.12 -3.45 2.86; C8 3.18 -4.66 0.81; C9 3.85 -5.88 1.30; H10 5.14 -5.54 1.03; H11 3.72 -6.08 2.38; O12 6.14 -5.02 0.49; Ir(s) -0.74 -0.77 -1.49; Ir(s) -0.44 1.75 -0.57; Ir(s) 1.79 0.18 -0.62; Ir(s) -2.13 -2.44 0.05; Ir(s) 1.42 -2.44 -1.31; Ir(s) -0.07 -4.31 0.09; Ir(s) 3.47 -4.15 -1.19; Ir(s) 1.95 -6.07 0.01; Ir(s) 4.21 -7.60 0.07; Ir(s) 5.64 -5.92 -1.39; Ir(s) 5.99 -3.30 -0.63; Ir(s) 8.12 -5.06 -0.68"}}, "run_times": ["a search for a fragment's poses with the learned potential PET-MAD (83 atoms): 786 s on 16 vCPUs (Intel Xeon).", "a search for a step's saddles with the learned potential PET-MAD (84 atoms): 741 s on 16 vCPUs (Intel Xeon).", "rev-vdW-DF2 search for a saddle and its ends in our DFT code, with the learned potential PET-MAD choosing the steps (84 atoms): 780 s on 16 vCPUs (Intel Xeon).", "rev-vdW-DF2 relaxation of a slab in our DFT code (72 atoms): 37 s on 16 vCPUs (AMD EPYC).", "rev-vdW-DF2 single point on a slab in our DFT code, with a search for lower electronic states, 3 runs (72 to 84 atoms): 23 to 376 s each on 16 vCPUs (AMD EPYC).", "r²SCAN+rVV10 single point on a slab in our DFT code, with a search for lower electronic states, 2 runs (72 to 84 atoms): 120 to 576 s each on 16 vCPUs (AMD EPYC, Intel Xeon).", "optB88-vdW single point on a slab in our DFT code, with a search for lower electronic states, 2 runs (72 to 84 atoms): 48 to 118 s each on 16 vCPUs (AMD EPYC, Intel Xeon).", "RPBE single point on a slab in our DFT code, with a search for lower electronic states, 2 runs (72 to 84 atoms): 37 to 55 s each on 16 vCPUs (AMD EPYC).", "searches for saddles and their ends with a learned potential, and not DFT (84 atoms): 27 s on one shared H100.", "rev-vdW-DF2 force constants of an adsorbate by finite differences in our DFT code, 2 runs (84 atoms): 1,682 to 2,541 s each on 16 vCPUs (Intel Xeon)."]}